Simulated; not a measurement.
{"formula": "Tl3Mn2SnCl9", "space_group": "P-3m1", "property": "orbital make-up of the electronic states", "method": {"name": "r²SCAN+U+rVV10 (U = 1.7 eV on Mn), with Löwdin's projections of the states", "program": "our DFT code", "known_error": "In our tests on eleven compounds of Cr to Ni, VASP's U, which acts on other orbitals than our DFT code's, gave the d states 1 to 9 points more of the valence edge, in one made the lowest empty state another band's, and moved the d states' centre up by up to 0.4 eV and the anion's p down by up to 0.6 in the five where those were compared, while another choice of orbitals often changes a share by 10 to 60% of itself."}, "notes": ["Our DFT code projects the states on free atoms' orbitals, made orthogonal by Löwdin's method, and our own script averages over energy, so counts and shares are approximate.", "A shell's centre is the mean energy of the middle 80% of its filled states, over all its element's atoms, and its marks are the means around their 10% and 90% points. Its count includes its share of the bonds, so a formally empty shell has one too.", "Energies are from the valence-band top, and states are counted down to −12 eV, or −17 for Tl 6s, Tl 6p, Sn 5s, Sn 5p and Cl 3p. A shell may have gaps between its marks, so its centre is a mean and needn't be a level. Weight in a distant band can pull a mark far out, and the centre too.", "The U lowers the filled states of the shell that it acts on and raises the empty ones, so these figures depend on its size.", "The shares of the highest filled and the lowest empty state are means over any states that are degenerate with them. Those within 0.3 eV can differ, since a flatter band nearby can outweigh that state.", "The rest of the states lies in shells that aren't named, such as most elements' outer s, or in no orbital, as between the atoms. Most metals' empty p shells aren't projected on, so their neighbours' counts and shares take in part of that weight.", "These states are calculated without spin–orbit coupling, which would split Sn 5p and Tl 6p.", "The remaining notes are on the crystal's structure and ground state.", "In our tests on five chlorides and bromides, the gap in r²SCAN with a U was up to 1.5 eV too narrow.", "With spin–orbit coupling a gap in r²SCAN+U+rVV10 is usually too narrow, so it needn't be nearer the real one than the gap without.", "r²SCAN+U+rVV10 can choose the wrong magnetic order, or give one to a crystal that really has none."], "structure": {"cell": {"a": 7.182, "c": 9.24}, "sites": [["Tl", "1a", 0, 0, 0], ["Tl", "2d", "1/3", "2/3", 0.2843], ["Mn", "2d", "1/3", "2/3", 0.8406], ["Sn", "1b", 0, 0, 0.5], ["Cl", "3e", 0.5, 0, 0], ["Cl", "6i", 0.1695, 0.8305, 0.6915]], "relaxed_in": "r²SCAN+U+rVV10 (U = 1.7 eV on Mn)", "starting_structure": "a calculated one from the Alexandria database"}, "values": {"filled_shells": {"Tl 6s": {"electrons_per_atom": 2.0, "centre_eV": -4.38, "lower_mark_eV": -5.5, "upper_mark_eV": -2.1}, "Tl 6p": {"electrons_per_atom": 0.6, "centre_eV": null, "lower_mark_eV": null, "upper_mark_eV": -2.3}, "Mn 3d": {"electrons_per_atom": 5.2, "centre_eV": -3.46, "lower_mark_eV": -5.0, "upper_mark_eV": -1.5}, "Sn 5s": {"electrons_per_atom": 1.9, "centre_eV": -4.53, "lower_mark_eV": -8.4, "upper_mark_eV": -0.1}, "Sn 5p": {"electrons_per_atom": 1.3, "centre_eV": null, "lower_mark_eV": null, "upper_mark_eV": -2.2}, "Cl 3p": {"electrons_per_atom": 5.5, "centre_eV": -2.97, "lower_mark_eV": -5.0, "upper_mark_eV": -1.8}}, "shares_within_0.3_eV_of_the_valence_band_top_percent": {"Cl 3p": 53, "Sn 5s": 28, "Mn 3d": 14, "Sn 5p": 1, "the rest": 4}, "shares_within_0.3_eV_of_the_conduction_band_bottom_percent": {"Tl 6p": 55, "Sn 5p": 15, "Mn 3d": 10, "Cl 3p": 5, "Tl 6s": 1, "the rest": 14}, "shares_of_the_highest_filled_state_percent": {"Cl 3p": 55, "Sn 5s": 29, "Mn 3d": 12, "Sn 5p": 1, "the rest": 3}, "shares_of_the_lowest_empty_state_percent": {"Tl 6p": 88, "Cl 3p": 1, "the rest": 10}}, "ground_state": {"method": "r²SCAN+U+rVV10", "program": "our DFT code", "energy_above_hull_meV_per_atom": 52, "magnetic_order": "antiferromagnetic"}, "notes_on_the_results": {"notes": ["Part of Tl 6p lies far down, among the s bands, which pull its lower mark down to −15.5 eV, and can pull its centre too, which comes out at −5.52 eV, so neither is given as a value.", "Part of Sn 5p lies far down, among the s bands, which pull its lower mark down to −15.2 eV, and can pull its centre too, which comes out at −6.25 eV, so neither is given as a value."]}, "run_times": {"this_property": ["Our DFT code, r²SCAN+U+rVV10 single point with density of states (15 atoms, 48 k-points, 486-point k-mesh for the density of states, spin-polarised): 2.6 min on 16 vCPUs (Intel Xeon)."]}}